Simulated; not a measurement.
{"formula": "PaOIBr", "space_group": "R3m", "property": "band gap", "method": {"name": "HSE06, without phonons or spin–orbit coupling", "program": "dft", "known_error": "We have no test on such magnets, and in our tests on four magnetic dioxides of actinides HSE06 missed the measured gap by 0.3 eV on average."}, "notes": ["The least direct gap is taken within one spin.", "HSE06 with spin–orbit coupling isn't set up here for magnets.", "Spin–orbit coupling, which is left out, splits a partly filled f shell, and may change this gap markedly.", "Coordinates of k are in the reciprocal axes of the conventional cell.", "The remaining notes are on the crystal's structure and ground state.", "Few compounds of Pa have been made, so a missing competing phase is likelier than usual.", "A partly filled 5f shell has several states in r²SCAN, and a calculation can end in one that is up to 0.1 eV per atom above the lowest, with another gap and another ranking of the magnetic orders.", "r²SCAN+rVV10 can give a metal moments that are too large, or that the real one lacks, and can choose the wrong order."], "caution": "The crystal's structure or ground state is in some doubt; see the notes after the results.", "structure": {"cell": {"a": 3.867, "c": 23.521}, "sites": [["Pa", "3a", 0, 0, 0], ["O", "3a", 0, 0, 0.3332], ["I", "3a", 0, 0, 0.7678], ["Br", "3a", 0, 0, 0.5754]], "relaxed_in": "r²SCAN+rVV10", "starting_structure": "a calculated one from the Alexandria database"}, "values": {"band_gap_eV": 1.75, "gap_type": "between opposite spins", "valence_top_at": "zone-boundary point k = (0.5, 0, 0.5)", "conduction_bottom_at": "Γ", "least_direct_gap_eV": 2.05, "least_direct_gap_at": "zone-boundary point k = (0.5, 0, 0.5)", "band_gap_with_spin_orbit_eV": null, "sizes_of_the_largest_moments_within_atomic_spheres_μB": {"Pa": 0.71}}, "ground_state": {"method": "r²SCAN+rVV10", "program": "dft", "energy_above_hull_meV_per_atom": 2, "band_gap_eV": 0.0, "band_gap_with_spin_orbit_eV": 0.0, "magnetic_order": "ferromagnetic", "kind_of_order_is_decided_in_this_method": false}, "notes_on_the_results": {"notes": ["The valence top is in the majority spin, and the conduction bottom in the other.", "The structure was relaxed as a metal's, since r²SCAN+rVV10 leaves it no gap.", "The remaining notes are on the crystal's structure and ground state.", "The ground state's moments on protactinium are the spins alone, without the orbital moments that spin–orbit coupling brings. The real moments on protactinium, and their order, may be quite different, or they may vanish.", "The magnetic order is undecided, since the lowest states are too close to rank with confidence.", "r²SCAN puts the filled 5f levels of protactinium too high and the empty ones too low, which can close a gap, and then makes its magnetic order unreliable. Such salts are usually insulators, so the real crystal may well have a gap.", "Spin–orbit coupling takes the ground state's density of states at the Fermi level from 0.03 to 0.08 per eV per atom."]}, "run_times": {"this_property": ["HSE06 single point with band energies, 3 runs (4 atoms, 196 k-points, spin-polarised): from 2.2 min (bands at 4 k-points) to 5.3 min (bands at 5 k-points) on 16 vCPUs, summing to 10 min.", "PBEsol+U single point, 3 runs (4 atoms, 32 k-points, spin-polarised): 5 to 15 s each on 4 vCPUs, summing to 26 s.", "PBEsol+U search for the lowest filling of the orbitals (4 atoms, 32 k-points, spin-polarised, light settings): 10 s on 4 vCPUs (AMD EPYC).", "Together these used 2.8 vCPU-hours."]}}